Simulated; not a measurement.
{"material": "monolayer GeS on AuAl₂(111)", "family": "contacts to monolayer semiconductors", "design": {"channel": "GeS", "contact": "AuAl2", "face": null}, "system": "monolayer GeS on AuAl₂(111)", "channel": "GeS", "contact": "AuAl₂", "contact_structure": "fluorite", "contact_face": "(111)", "method": "One unstrained sheet on a slab of the contact, relaxed in r²SCAN+rVV10 by our DFT code, with 0.1 eV of Gaussian smearing, from a structure that the learned potential PET-MAD had chosen and relaxed. The Fermi level and the electrostatic potential are from r²SCAN+rVV10 single points in our DFT code. The work of separation is from r²SCAN+rVV10 single points on the whole and its two parts, in our DFT code. The free sheet's HSE06 band edges, from our DFT code, with corrections for spin–orbit coupling and the k-mesh from r²SCAN+rVV10 in VASP 6.6.1 (our patched build), are placed by the electrostatic potential at the sheet's innermost atoms. The values are the cells' weighted mean. The sheet can shift the work function even of this contact's underside, so that is taken from a single point on each bare slab, with the contact's atoms left in place, in r²SCAN+rVV10 in our DFT code. The change in the vacuum level is counted from that bare underside too, so it includes any change that the sheet makes by moving the contact's top atoms.", "check_against_measurements": {"summary": "Against published spectra of 18 monolayers on clean conductors (such as those of Bruix et al.), hole barriers were 0.20 eV off (root mean square, and 0.64 at worst), and the change from one channel to another 0.13 eV off, while three monolayer transistors' electron barriers (Xing et al. and Liu et al.) were 0.16 to 0.63 eV under the calculated ones. The change from one contact to another is much less sure: in those spectra it was 0.23 eV off, no better than predicting no change (0.20), and in devices, mostly of thicker flakes that were calculated as one sheet, it was 0.34 eV off against 0.42, a gain that rests on one laboratory's series, with only 5 of 14 large calculated changes measured at half their size or more. One more measured contact gave no result, as its relaxation didn't settle. A later comparison, with one spectrum each of MoSSe, WSSe, PtTe₂, phosphorene, arsenene and PbI₂ (such as that of Sakano et al.), was worse: their hole barriers were 0.38 eV off (0.73 for phosphorene), and a change of channel 0.41 eV, against 0.73 for predicting none. Beyond those, only the dichalcogenides of Mo and W, PtSe₂, InSe and GaSe were compared. The other properties, the metallic compounds and most of the other contacts weren't.", "properties": {"electron barrier": {"bar": "missed, with an error of 0.23 eV in a change of contact in spectra, against 0.20 for predicting no change, though it met the bar in devices and, over all the spectra, for a change of channel", "least_change_taken_as_resolved": "0.45 eV"}, "hole barrier": {"bar": "missed, with an error of 0.23 eV in a change of contact in spectra, against 0.20 for predicting no change, though it met the bar in devices and, over all the spectra, for a change of channel", "least_change_taken_as_resolved": "0.45 eV"}}, "failed": {"a barrier's change between two contacts, against spectra": "an error in a change of 0.23 eV, against a bar of 0.40 and 0.20 for predicting no change, though it beat that against devices"}}, "limits": "This is an ideal, clean and static contact to an undoped sheet, unlike a metal that is evaporated straight onto one. The free sheet's edges are moved rigidly, which leaves out the contact's screening of the gap and the mixing of their states. Barriers read from transistors can be far lower. Only pure Fe, Co and Ni have spin, and no charge density wave is looked for, though a contact's free top layer can relax into one. A thin slab's work function and the change in its vacuum level swing with its thickness, and the sheet can settle differently on each slab. Here the two slabs' changes are 0.10 eV apart (2.3% of the work function).", "caution": "Some of these results are doubtful; see the notes after them.", "definitions": "The electron barrier is the sheet's conduction edge less the Fermi level, and the hole barrier the Fermi level less its valence edge. The spacing is between the two facing planes of atoms. Each element of the sheet's lower face counts as a plane of its own, and the spacing is to the mean height of whichever lies lower. The work of separation parts the two without letting either relax.", "free_sheet": {"structure": "puckered", "lattice_A": [3.532, 4.607], "ionisation_energy_eV": 5.555, "electron_affinity_eV": 3.155}, "values": {"electron_barrier_eV": 0.984, "hole_barrier_eV": 1.416, "work_function_of_slab_underside_eV": 4.327, "vacuum_level_change_on_adding_sheet_eV": -0.06, "rigid_work_of_separation_J_per_m2": 1.14, "spacing_between_outer_planes_A": 2.331}, "cells": [{"contact_thickness": "9 planes", "contact_strains": [0.0351, 0.0099], "area_A2": 162.73, "weight": 0.5, "values": {"electron_barrier_eV": 0.965, "hole_barrier_eV": 1.434, "work_function_of_slab_underside_eV": 4.217, "vacuum_level_change_on_adding_sheet_eV": -0.011, "rigid_work_of_separation_J_per_m2": 1.286, "spacing_between_outer_planes_A": 2.336}, "largest_force_eV_per_A": 0.058, "structure_from_learned_potential": {"cell_A": [[7.065, 9.213, 0.0], [-14.13, 4.607, 0.0], [0.0, 0.0, 27.322]], "symbols": ["Ge", "Ge", "S", "S", "Ge", "Ge", "S", "S", "Ge", "Ge", "S", "S", "Ge", "Ge", "S", "S", "Ge", "Ge", "S", "S", "Ge", "Ge", "S", "S", "Ge", "Ge", "S", "S", "Ge", "Ge", "S", "S", "Ge", "Ge", "S", "S", "Ge", "Ge", "S", "S", "Al", "Al", "Al", "Al", "Al", "Al", "Al", "Al", "Al", "Al", "Au", "Au", "Au", "Au", "Au", "Au", "Au", "Au", "Au", "Au", "Al", "Al", "Al", "Al", "Al", "Al", "Al", "Al", "Al", "Al", "Al", "Al", "Al", "Al", "Al", "Al", "Al", "Al", "Al", "Al", "Au", "Au", "Au", "Au", "Au", "Au", "Au", "Au", "Au", "Au", "Al", "Al", "Al", "Al", "Al", "Al", "Al", "Al", "Al", "Al", "Al", "Al", "Al", "Al", "Al", "Al", "Al", "Al", "Al", "Al", "Au", "Au", "Au", "Au", "Au", "Au", "Au", "Au", "Au", "Au", "Al", "Al", "Al", "Al", "Al", "Al", "Al", "Al", "Al", "Al"], "positions_A": [[-17.676, 18.449, 17.563], [-15.871, 20.793, 20.235], [-17.632, 19.127, 19.876], [-15.863, 21.248, 17.845], [-14.205, 18.642, 17.37], [-12.348, 20.855, 20.11], [-14.075, 19.243, 20.005], [-12.4, 21.373, 17.542], [-14.316, 22.972, 17.419], [-12.366, 25.241, 20.213], [-14.145, 23.725, 19.804], [-12.345, 26.04, 17.903], [-10.59, 18.875, 17.341], [-8.634, 20.878, 19.904], [-10.452, 19.385, 19.902], [-8.739, 21.804, 17.426], [-10.732, 23.164, 17.32], [-8.848, 25.439, 20.046], [-10.568, 23.729, 19.652], [-8.859, 26.1, 17.742], [-7.113, 13.625, 17.584], [-5.276, 16.137, 20.145], [-7.126, 14.639, 19.747], [-5.245, 16.506, 17.814], [-6.829, 18.139, 17.224], [-5.23, 20.797, 19.96], [-6.958, 19.255, 19.413], [-5.148, 21.908, 17.407], [-6.931, 23.535, 17.29], [-5.245, 25.729, 19.971], [-6.961, 24.022, 19.629], [-5.228, 26.354, 17.62], [-3.494, 18.128, 17.056], [-1.77, 20.729, 20.322], [-3.563, 19.262, 19.907], [-1.793, 21.386, 18.0], [-3.193, 23.321, 17.463], [-1.744, 25.569, 19.953], [-3.511, 24.031, 19.783], [-1.84, 26.216, 17.462], [2.717, 8.251, 15.07], [1.349, 4.195, 14.885], [-0.019, 0.042, 15.029], [-1.472, 7.371, 15.06], [-2.79, 3.125, 15.067], [-4.254, 10.566, 15.016], [-5.664, 6.529, 15.177], [-7.082, 2.218, 15.118], [-8.476, 9.706, 15.056], [-9.963, 5.524, 15.132], [-1.902, 9.824, 14.309], [-3.347, 5.616, 14.497], [2.355, 10.739, 14.367], [-6.136, 8.911, 14.328], [-7.54, 4.75, 14.553], [5.129, 7.535, 14.424], [-10.377, 7.978, 14.449], [-4.723, 13.022, 14.375], [0.859, 6.616, 14.287], [-0.444, 2.455, 14.302], [0.474, 9.083, 13.576], [-1.017, 4.907, 13.58], [4.714, 9.965, 13.596], [-3.775, 8.087, 13.597], [-5.213, 3.982, 13.618], [-6.631, 11.388, 13.612], [-8.018, 7.191, 13.618], [-2.335, 12.312, 13.619], [3.29, 5.859, 13.586], [-12.208, 6.269, 13.591], [5.181, 7.524, 11.772], [-10.362, 7.985, 11.772], [-4.71, 13.052, 11.772], [0.942, 6.603, 11.772], [-0.471, 2.457, 11.772], [-1.884, 9.828, 11.772], [-3.297, 5.682, 11.772], [2.355, 10.749, 11.772], [-6.123, 8.906, 11.772], [-7.536, 4.76, 11.772], [0.471, 9.06, 10.999], [-0.942, 4.914, 10.999], [4.71, 9.981, 10.999], [-3.768, 8.139, 10.999], [-5.181, 3.992, 10.999], [-6.594, 11.363, 10.999], [-8.007, 7.217, 10.999], [-2.355, 12.285, 10.999], [3.297, 5.835, 10.999], [-12.246, 6.296, 10.999], [2.826, 8.292, 10.153], [1.413, 4.146, 10.153], [0.0, 0.0, 10.153], [-1.413, 7.371, 10.153], [-2.826, 3.225, 10.153], [-4.239, 10.595, 10.153], [-5.652, 6.449, 10.153], [-7.065, 2.303, 10.153], [-8.478, 9.674, 10.153], [-9.891, 5.528, 10.153], [-6.594, 11.363, 8.4], [-8.007, 7.217, 8.4], [-9.42, 3.071, 8.4], [3.297, 5.835, 8.4], [-12.246, 6.296, 8.4], [0.471, 9.06, 8.4], [-0.942, 4.914, 8.4], [-2.355, 0.768, 8.4], [-3.768, 8.139, 8.4], [-5.181, 3.992, 8.4], [2.826, 8.292, 7.544], [1.413, 4.146, 7.544], [0.0, 0.0, 7.544], [-1.413, 7.371, 7.544], [-2.826, 3.225, 7.544], [-4.239, 10.595, 7.544], [-5.652, 6.449, 7.544], [-7.065, 2.303, 7.544], [-8.478, 9.674, 7.544], [-9.891, 5.528, 7.544], [5.181, 7.524, 7.0], [-10.362, 7.985, 7.0], [-4.71, 13.052, 7.0], [0.942, 6.603, 7.0], [-0.471, 2.457, 7.0], [-1.884, 9.828, 7.0], [-3.297, 5.682, 7.0], [2.355, 10.749, 7.0], [-6.123, 8.906, 7.0], [-7.536, 4.76, 7.0]]}, "structure_after_dft": {"cell_A": [[7.065, 9.213, 0.0], [-14.13, 4.607, 0.0], [0.0, 0.0, 27.322]], "symbols": ["Ge", "Ge", "S", "S", "Ge", "Ge", "S", "S", "Ge", "Ge", "S", "S", "Ge", "Ge", "S", "S", "Ge", "Ge", "S", "S", "Ge", "Ge", "S", "S", "Ge", "Ge", "S", "S", "Ge", "Ge", "S", "S", "Ge", "Ge", "S", "S", "Ge", "Ge", "S", "S", "Al", "Al", "Al", "Al", "Al", "Al", "Al", "Al", "Al", "Al", "Au", "Au", "Au", "Au", "Au", "Au", "Au", "Au", "Au", "Au", "Al", "Al", "Al", "Al", "Al", "Al", "Al", "Al", "Al", "Al", "Al", "Al", "Al", "Al", "Al", "Al", "Al", "Al", "Al", "Al", "Au", "Au", "Au", "Au", "Au", "Au", "Au", "Au", "Au", "Au", "Al", "Al", "Al", "Al", "Al", "Al", "Al", "Al", "Al", "Al", "Al", "Al", "Al", "Al", "Al", "Al", "Al", "Al", "Al", "Al", "Au", "Au", "Au", "Au", "Au", "Au", "Au", "Au", "Au", "Au", "Al", "Al", "Al", "Al", "Al", "Al", "Al", "Al", "Al", "Al"], "positions_A": [[-17.586, 18.425, 17.564], [-15.765, 20.748, 20.259], [-17.514, 19.106, 19.852], [-15.643, 21.349, 17.894], [-14.246, 18.518, 17.321], [-12.376, 20.72, 20.017], [-14.068, 19.11, 20.131], [-12.308, 20.776, 17.364], [-14.404, 23.346, 17.514], [-12.342, 25.302, 20.219], [-14.316, 24.029, 19.827], [-12.357, 26.171, 17.91], [-10.567, 19.016, 17.279], [-8.642, 20.875, 19.755], [-10.451, 19.34, 19.937], [-8.675, 21.708, 17.374], [-11.878, 23.155, 17.244], [-8.999, 25.228, 19.916], [-10.844, 23.607, 19.462], [-8.922, 25.944, 17.662], [-7.052, 13.873, 17.609], [-5.129, 16.146, 20.145], [-7.036, 14.692, 19.812], [-5.086, 16.51, 17.812], [-6.75, 18.088, 17.254], [-5.262, 20.829, 19.836], [-6.93, 19.198, 19.389], [-5.106, 21.932, 17.375], [-7.031, 23.416, 17.284], [-5.342, 25.781, 19.9], [-6.993, 23.938, 19.597], [-5.206, 26.348, 17.55], [-3.324, 18.179, 17.24], [-1.904, 21.018, 20.291], [-3.531, 19.36, 19.797], [-1.81, 21.699, 17.963], [-3.309, 23.561, 17.512], [-1.697, 25.686, 19.892], [-3.516, 24.156, 19.831], [-1.623, 26.01, 17.424], [2.722, 8.219, 15.052], [1.355, 4.17, 14.862], [-0.002, 0.018, 14.99], [-1.465, 7.323, 15.093], [-2.787, 3.142, 15.058], [-4.222, 10.509, 14.995], [-5.66, 6.481, 15.073], [-7.06, 2.168, 15.114], [-8.476, 9.722, 15.106], [-9.948, 5.497, 15.118], [-1.894, 9.778, 14.289], [-3.33, 5.598, 14.408], [2.366, 10.717, 14.338], [-6.167, 8.877, 14.298], [-7.531, 4.709, 14.518], [5.142, 7.527, 14.373], [-10.365, 7.971, 14.439], [-4.709, 12.984, 14.345], [0.885, 6.587, 14.263], [-0.448, 2.434, 14.277], [0.477, 9.048, 13.627], [-1.001, 4.9, 13.622], [4.713, 9.958, 13.667], [-3.768, 8.062, 13.635], [-5.201, 3.952, 13.668], [-6.609, 11.353, 13.673], [-8.026, 7.159, 13.691], [-2.318, 12.27, 13.692], [3.313, 5.832, 13.661], [-12.197, 6.248, 13.664], [5.181, 7.524, 11.762], [-10.362, 7.985, 11.762], [-4.71, 13.052, 11.762], [0.942, 6.603, 11.762], [-0.471, 2.457, 11.762], [-1.884, 9.828, 11.762], [-3.297, 5.682, 11.762], [2.355, 10.749, 11.762], [-6.123, 8.906, 11.762], [-7.536, 4.76, 11.762], [0.471, 9.06, 11.034], [-0.942, 4.914, 11.034], [4.71, 9.981, 11.034], [-3.768, 8.139, 11.034], [-5.181, 3.992, 11.034], [-6.594, 11.363, 11.034], [-8.007, 7.217, 11.034], [-2.355, 12.285, 11.034], [3.297, 5.835, 11.034], [-12.246, 6.296, 11.034], [2.826, 8.292, 10.234], [1.413, 4.146, 10.234], [0.0, 0.0, 10.234], [-1.413, 7.371, 10.234], [-2.826, 3.225, 10.234], [-4.239, 10.595, 10.234], [-5.652, 6.449, 10.234], [-7.065, 2.303, 10.234], [-8.478, 9.674, 10.234], [-9.891, 5.528, 10.234], [-6.594, 11.363, 8.389], [-8.007, 7.217, 8.389], [-9.42, 3.071, 8.389], [3.297, 5.835, 8.389], [-12.246, 6.296, 8.389], [0.471, 9.06, 8.389], [-0.942, 4.914, 8.389], [-2.355, 0.768, 8.389], [-3.768, 8.139, 8.389], [-5.181, 3.992, 8.389], [2.826, 8.292, 7.659], [1.413, 4.146, 7.659], [0.0, 0.0, 7.659], [-1.413, 7.371, 7.659], [-2.826, 3.225, 7.659], [-4.239, 10.595, 7.659], [-5.652, 6.449, 7.659], [-7.065, 2.303, 7.659], [-8.478, 9.674, 7.659], [-9.891, 5.528, 7.659], [5.181, 7.524, 7.049], [-10.362, 7.985, 7.049], [-4.71, 13.052, 7.049], [0.942, 6.603, 7.049], [-0.471, 2.457, 7.049], [-1.884, 9.828, 7.049], [-3.297, 5.682, 7.049], [2.355, 10.749, 7.049], [-6.123, 8.906, 7.049], [-7.536, 4.76, 7.049]]}}, {"contact_thickness": "12 planes", "contact_strains": [0.0351, 0.0099], "area_A2": 162.73, "weight": 0.5, "values": {"electron_barrier_eV": 1.002, "hole_barrier_eV": 1.397, "work_function_of_slab_underside_eV": 4.436, "vacuum_level_change_on_adding_sheet_eV": -0.108, "rigid_work_of_separation_J_per_m2": 0.994, "spacing_between_outer_planes_A": 2.326}, "largest_force_eV_per_A": 0.025, "structure_from_learned_potential": {"cell_A": [[7.065, 9.213, 0.0], [-14.13, 4.607, 0.0], [0.0, 0.0, 30.755]], "symbols": ["Ge", "Ge", "S", "S", "Ge", "Ge", "S", "S", "Ge", "Ge", "S", "S", "Ge", "Ge", "S", "S", "Ge", "Ge", "S", "S", "Ge", "Ge", "S", "S", "Ge", "Ge", "S", "S", "Ge", "Ge", "S", "S", "Ge", "Ge", "S", "S", "Ge", "Ge", "S", "S", "Al", "Al", "Al", "Al", "Al", "Al", "Al", "Al", "Al", "Al", "Au", "Au", "Au", "Au", "Au", "Au", "Au", "Au", "Au", "Au", "Al", "Al", "Al", "Al", "Al", "Al", "Al", "Al", "Al", "Al", "Al", "Al", "Al", "Al", "Al", "Al", "Al", "Al", "Al", "Al", "Au", "Au", "Au", "Au", "Au", "Au", "Au", "Au", "Au", "Au", "Al", "Al", "Al", "Al", "Al", "Al", "Al", "Al", "Al", "Al", "Al", "Al", "Al", "Al", "Al", "Al", "Al", "Al", "Al", "Al", "Au", "Au", "Au", "Au", "Au", "Au", "Au", "Au", "Au", "Au", "Al", "Al", "Al", "Al", "Al", "Al", "Al", "Al", "Al", "Al", "Al", "Al", "Al", "Al", "Al", "Al", "Al", "Al", "Al", "Al", "Au", "Au", "Au", "Au", "Au", "Au", "Au", "Au", "Au", "Au", "Al", "Al", "Al", "Al", "Al", "Al", "Al", "Al", "Al", "Al"], "positions_A": [[-10.743, 11.642, 20.744], [-8.867, 13.918, 23.473], [-10.583, 12.206, 23.076], [-8.877, 14.577, 21.169], [-6.943, 12.016, 20.719], [-5.264, 14.202, 23.403], [-6.98, 12.499, 23.059], [-5.249, 14.825, 21.051], [-7.159, 16.331, 20.799], [-5.298, 18.551, 23.537], [-7.023, 16.94, 23.442], [-5.353, 19.068, 20.966], [-3.21, 11.796, 20.891], [-1.761, 14.04, 23.388], [-3.53, 12.504, 23.212], [-1.855, 14.688, 20.896], [-3.543, 16.554, 20.775], [-1.587, 18.568, 23.332], [-3.406, 17.075, 23.326], [-1.685, 19.498, 20.855], [-0.204, 6.841, 20.85], [1.75, 9.111, 23.638], [-0.028, 7.592, 23.226], [1.77, 9.915, 21.33], [-0.066, 11.317, 21.015], [1.772, 13.824, 23.582], [-0.077, 12.326, 23.182], [1.804, 14.202, 21.251], [0.217, 15.83, 20.654], [1.814, 18.49, 23.39], [0.087, 16.945, 22.845], [1.9, 19.596, 20.834], [3.504, 11.538, 20.995], [5.309, 13.878, 23.672], [3.549, 12.211, 23.31], [5.314, 14.335, 21.281], [3.554, 15.826, 20.498], [5.281, 18.417, 23.755], [3.484, 16.954, 23.344], [5.255, 19.076, 21.434], [2.804, 8.258, 18.442], [1.393, 4.222, 18.604], [-0.022, -0.089, 18.545], [-1.416, 7.401, 18.485], [-2.905, 3.218, 18.566], [-4.356, 10.551, 18.497], [-5.721, 6.494, 18.317], [-7.09, 2.341, 18.459], [-8.545, 9.671, 18.491], [-9.86, 5.423, 18.495], [-1.942, 9.836, 17.857], [-3.317, 5.674, 17.886], [2.336, 10.715, 17.808], [-6.214, 8.915, 17.718], [-7.513, 4.754, 17.734], [5.157, 7.518, 17.74], [-10.419, 7.914, 17.932], [-4.716, 13.038, 17.798], [0.923, 6.603, 17.755], [-0.481, 2.443, 17.99], [0.428, 9.081, 17.039], [-0.961, 4.882, 17.046], [4.725, 10.007, 17.047], [-3.782, 8.16, 17.014], [-5.146, 3.963, 17.02], [-6.597, 11.382, 17.002], [-8.089, 7.206, 17.008], [-2.356, 12.266, 17.023], [3.285, 5.777, 17.024], [-12.284, 6.281, 17.045], [5.181, 7.524, 15.197], [-10.362, 7.985, 15.197], [-4.71, 13.052, 15.197], [0.942, 6.603, 15.197], [-0.471, 2.457, 15.197], [-1.884, 9.828, 15.197], [-3.297, 5.682, 15.197], [2.355, 10.749, 15.197], [-6.123, 8.906, 15.197], [-7.536, 4.76, 15.197], [0.471, 9.06, 14.425], [-0.942, 4.914, 14.425], [4.71, 9.981, 14.425], [-3.768, 8.139, 14.425], [-5.181, 3.992, 14.425], [-6.594, 11.363, 14.425], [-8.007, 7.217, 14.425], [-2.355, 12.285, 14.425], [3.297, 5.835, 14.425], [-12.246, 6.296, 14.425], [2.826, 8.292, 13.577], [1.413, 4.146, 13.577], [0.0, 0.0, 13.577], [-1.413, 7.371, 13.577], [-2.826, 3.225, 13.577], [-4.239, 10.595, 13.577], [-5.652, 6.449, 13.577], [-7.065, 2.303, 13.577], [-8.478, 9.674, 13.577], [-9.891, 5.528, 13.577], [-6.594, 11.363, 11.82], [-8.007, 7.217, 11.82], [-9.42, 3.071, 11.82], [3.297, 5.835, 11.82], [-12.246, 6.296, 11.82], [0.471, 9.06, 11.82], [-0.942, 4.914, 11.82], [-2.355, 0.768, 11.82], [-3.768, 8.139, 11.82], [-5.181, 3.992, 11.82], [2.826, 8.292, 10.985], [1.413, 4.146, 10.985], [0.0, 0.0, 10.985], [-1.413, 7.371, 10.985], [-2.826, 3.225, 10.985], [-4.239, 10.595, 10.985], [-5.652, 6.449, 10.985], [-7.065, 2.303, 10.985], [-8.478, 9.674, 10.985], [-9.891, 5.528, 10.985], [5.181, 7.524, 10.166], [-10.362, 7.985, 10.166], [-4.71, 13.052, 10.166], [0.942, 6.603, 10.166], [-0.471, 2.457, 10.166], [-1.884, 9.828, 10.166], [-3.297, 5.682, 10.166], [2.355, 10.749, 10.166], [-6.123, 8.906, 10.166], [-7.536, 4.76, 10.166], [-4.239, 10.595, 8.394], [-5.652, 6.449, 8.394], [-7.065, 2.303, 8.394], [-8.478, 9.674, 8.394], [-9.891, 5.528, 8.394], [2.826, 8.292, 8.394], [1.413, 4.146, 8.394], [0.0, 0.0, 8.394], [-1.413, 7.371, 8.394], [-2.826, 3.225, 8.394], [5.181, 7.524, 7.544], [-10.362, 7.985, 7.544], [-4.71, 13.052, 7.544], [0.942, 6.603, 7.544], [-0.471, 2.457, 7.544], [-1.884, 9.828, 7.544], [-3.297, 5.682, 7.544], [2.355, 10.749, 7.544], [-6.123, 8.906, 7.544], [-7.536, 4.76, 7.544], [-6.594, 11.363, 7.0], [-8.007, 7.217, 7.0], [-9.42, 3.071, 7.0], [3.297, 5.835, 7.0], [-12.246, 6.296, 7.0], [0.471, 9.06, 7.0], [-0.942, 4.914, 7.0], [-2.355, 0.768, 7.0], [-3.768, 8.139, 7.0], [-5.181, 3.992, 7.0]]}, "structure_after_dft": {"cell_A": [[7.065, 9.213, 0.0], [-14.13, 4.607, 0.0], [0.0, 0.0, 30.755]], "symbols": ["Ge", "Ge", "S", "S", "Ge", "Ge", "S", "S", "Ge", "Ge", "S", "S", "Ge", "Ge", "S", "S", "Ge", "Ge", "S", "S", "Ge", "Ge", "S", "S", "Ge", "Ge", "S", "S", "Ge", "Ge", "S", "S", "Ge", "Ge", "S", "S", "Ge", "Ge", "S", "S", "Al", "Al", "Al", "Al", "Al", "Al", "Al", "Al", "Al", "Al", "Au", "Au", "Au", "Au", "Au", "Au", "Au", "Au", "Au", "Au", "Al", "Al", "Al", "Al", "Al", "Al", "Al", "Al", "Al", "Al", "Al", "Al", "Al", "Al", "Al", "Al", "Al", "Al", "Al", "Al", "Au", "Au", "Au", "Au", "Au", "Au", "Au", "Au", "Au", "Au", "Al", "Al", "Al", "Al", "Al", "Al", "Al", "Al", "Al", "Al", "Al", "Al", "Al", "Al", "Al", "Al", "Al", "Al", "Al", "Al", "Au", "Au", "Au", "Au", "Au", "Au", "Au", "Au", "Au", "Au", "Al", "Al", "Al", "Al", "Al", "Al", "Al", "Al", "Al", "Al", "Al", "Al", "Al", "Al", "Al", "Al", "Al", "Al", "Al", "Al", "Au", "Au", "Au", "Au", "Au", "Au", "Au", "Au", "Au", "Au", "Al", "Al", "Al", "Al", "Al", "Al", "Al", "Al", "Al", "Al"], "positions_A": [[-10.736, 11.592, 20.743], [-8.86, 13.879, 23.456], [-10.592, 12.161, 23.091], [-8.889, 14.497, 21.135], [-6.961, 12.026, 20.732], [-5.287, 14.235, 23.386], [-6.958, 12.464, 23.09], [-5.232, 14.815, 21.018], [-7.178, 16.263, 20.761], [-5.284, 18.518, 23.583], [-7.016, 16.931, 23.503], [-5.326, 18.943, 20.952], [-3.237, 11.903, 20.912], [-1.73, 14.104, 23.362], [-3.514, 12.573, 23.232], [-1.819, 14.717, 20.885], [-3.528, 16.588, 20.756], [-1.629, 18.561, 23.436], [-3.409, 17.057, 23.435], [-1.678, 19.43, 20.859], [-0.161, 6.795, 20.81], [1.757, 9.104, 23.572], [-0.032, 7.575, 23.162], [1.774, 9.904, 21.252], [-0.031, 11.396, 21.007], [1.82, 13.868, 23.479], [-0.051, 12.354, 23.165], [1.818, 14.228, 21.139], [0.242, 15.944, 20.691], [1.845, 18.507, 23.405], [0.094, 16.974, 22.967], [1.913, 19.624, 20.808], [3.538, 11.511, 20.974], [5.316, 13.866, 23.603], [3.55, 12.193, 23.261], [5.331, 14.295, 21.199], [3.621, 15.876, 20.447], [5.306, 18.407, 23.68], [3.495, 16.954, 23.284], [5.263, 19.164, 21.38], [2.81, 8.268, 18.403], [1.411, 4.253, 18.561], [-0.009, -0.059, 18.491], [-1.44, 7.423, 18.442], [-2.906, 3.232, 18.526], [-4.369, 10.574, 18.482], [-5.717, 6.486, 18.272], [-7.103, 2.361, 18.417], [-8.554, 9.685, 18.492], [-9.879, 5.466, 18.49], [-1.952, 9.853, 17.8], [-3.319, 5.681, 17.814], [2.329, 10.729, 17.757], [-6.211, 8.924, 17.691], [-7.535, 4.778, 17.703], [5.16, 7.54, 17.715], [-10.418, 7.939, 17.874], [-4.716, 13.062, 17.757], [0.912, 6.631, 17.726], [-0.476, 2.472, 17.931], [0.428, 9.099, 17.046], [-0.949, 4.904, 17.045], [4.724, 10.019, 17.056], [-3.789, 8.179, 17.017], [-5.16, 3.98, 17.025], [-6.602, 11.398, 17.01], [-8.098, 7.229, 17.013], [-2.372, 12.294, 17.042], [3.293, 5.799, 17.024], [-12.275, 6.311, 17.034], [5.181, 7.524, 15.182], [-10.362, 7.985, 15.182], [-4.71, 13.052, 15.182], [0.942, 6.603, 15.182], [-0.471, 2.457, 15.182], [-1.884, 9.828, 15.182], [-3.297, 5.682, 15.182], [2.355, 10.749, 15.182], [-6.123, 8.906, 15.182], [-7.536, 4.76, 15.182], [0.471, 9.06, 14.412], [-0.942, 4.914, 14.412], [4.71, 9.981, 14.412], [-3.768, 8.139, 14.412], [-5.181, 3.992, 14.412], [-6.594, 11.363, 14.412], [-8.007, 7.217, 14.412], [-2.355, 12.285, 14.412], [3.297, 5.835, 14.412], [-12.246, 6.296, 14.412], [2.826, 8.292, 13.613], [1.413, 4.146, 13.613], [0.0, 0.0, 13.613], [-1.413, 7.371, 13.613], [-2.826, 3.225, 13.613], [-4.239, 10.595, 13.613], [-5.652, 6.449, 13.613], [-7.065, 2.303, 13.613], [-8.478, 9.674, 13.613], [-9.891, 5.528, 13.613], [-6.594, 11.363, 11.808], [-8.007, 7.217, 11.808], [-9.42, 3.071, 11.808], [3.297, 5.835, 11.808], [-12.246, 6.296, 11.808], [0.471, 9.06, 11.808], [-0.942, 4.914, 11.808], [-2.355, 0.768, 11.808], [-3.768, 8.139, 11.808], [-5.181, 3.992, 11.808], [2.826, 8.292, 11.014], [1.413, 4.146, 11.014], [0.0, 0.0, 11.014], [-1.413, 7.371, 11.014], [-2.826, 3.225, 11.014], [-4.239, 10.595, 11.014], [-5.652, 6.449, 11.014], [-7.065, 2.303, 11.014], [-8.478, 9.674, 11.014], [-9.891, 5.528, 11.014], [5.181, 7.524, 10.218], [-10.362, 7.985, 10.218], [-4.71, 13.052, 10.218], [0.942, 6.603, 10.218], [-0.471, 2.457, 10.218], [-1.884, 9.828, 10.218], [-3.297, 5.682, 10.218], [2.355, 10.749, 10.218], [-6.123, 8.906, 10.218], [-7.536, 4.76, 10.218], [-4.239, 10.595, 8.389], [-5.652, 6.449, 8.389], [-7.065, 2.303, 8.389], [-8.478, 9.674, 8.389], [-9.891, 5.528, 8.389], [2.826, 8.292, 8.389], [1.413, 4.146, 8.389], [0.0, 0.0, 8.389], [-1.413, 7.371, 8.389], [-2.826, 3.225, 8.389], [5.181, 7.524, 7.633], [-10.362, 7.985, 7.633], [-4.71, 13.052, 7.633], [0.942, 6.603, 7.633], [-0.471, 2.457, 7.633], [-1.884, 9.828, 7.633], [-3.297, 5.682, 7.633], [2.355, 10.749, 7.633], [-6.123, 8.906, 7.633], [-7.536, 4.76, 7.633], [-6.594, 11.363, 7.019], [-8.007, 7.217, 7.019], [-9.42, 3.071, 7.019], [3.297, 5.835, 7.019], [-12.246, 6.296, 7.019], [0.471, 9.06, 7.019], [-0.942, 4.914, 7.019], [-2.355, 0.768, 7.019], [-3.768, 8.139, 7.019], [-5.181, 3.992, 7.019]]}}], "notes_on_the_results": {"notes": ["in the second cell, the atoms of the sheet's lowest plane lie from 1.99 to 2.55 Å over the contact's top plane, and the barriers are means over places that differ by up to 0.50 eV", "a bond in the sheet has changed by over 10%, so the barriers only say where the free sheet's edges would lie"]}, "run_times": ["starting structure from the learned potential PET-MAD, 2 runs (130 to 160 atoms): 84 to 113 s each on 16 vCPUs (AMD EPYC).", "r²SCAN+rVV10 relaxation in our DFT code, 2 runs (130 to 160 atoms): 653 to 2,634 s each on 60 vCPUs (Intel Xeon).", "r²SCAN+rVV10 single point in our DFT code, 2 runs (130 to 160 atoms): 146 to 350 s each on 60 vCPUs (AMD EPYC).", "r²SCAN+rVV10 single points on the whole and its two parts in our DFT code, 2 runs (130 to 160 atoms): 198 to 355 s each on 60 vCPUs (Intel Xeon).", "single point in r²SCAN+rVV10, in our DFT code (90 atoms): 72 s on 16 vCPUs (AMD EPYC).", "single point in r²SCAN+rVV10, in our DFT code (120 atoms): 79 s on 32 vCPUs (AMD EPYC)."]}